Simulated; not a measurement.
{"formula": "Ho5In3", "space_group": "I4/mcm", "property": "optical response and colour of a metal", "method": {"name": "r²SCAN", "program": "our DFT code", "known_error": "In our tests on 21 metals, its reflectance near 633 nm missed the measured one by 4 percentage points in the median, but by 19 to 28 in copper, TiN and AuAl₂, and in an earlier test by 38 in VN."}, "notes": ["The spectrum is that of independent particles, without local fields or spin–orbit coupling. The free electrons' damping isn't calculated, but taken as 0.1 eV. The transitions between bands are smeared by 0.1 eV, and their lifetimes, which would smooth peaks and dips, are left out.", "A reflectance is a flat surface's at normal incidence, and the colour is that of its mirror reflection in daylight. They and ε are means over polarisations. The film is free-standing and has that mean ε, and the sunlight is AM1.5G. The sphere is far smaller than the wavelength, and a value for a range is a mean over photon energy.", "The 4f electrons of Ho are held in the core, so every transition from or to them is missing.", "The lowest plasmon is taken as the first energy at which ε₁ rises through zero with an ε₂ under 2, or under 5 if that zero is sharp. The strongest peak of energy loss can lie far higher. Over 8 eV ε₁ often grazes zero, so the plasmon can be many eV wide, and another zero could have counted. Its energy hasn't been tested against measurement.", "The remaining notes are on the crystal's structure and ground state.", "Ho is calculated as trivalent, with its 4f electrons held in the core, so their moment and levels are left out. Its PAW file is pslibrary's, regenerated with an added f projector that was set by agreement with VASP."], "structure": {"cell": {"a": 12.127, "c": 5.977}, "sites": [["Ho", "4b", 0, 0.5, 0.25], ["Ho", "16k", 0.0828, 0.2187, 0], ["In", "4a", 0, 0, 0.25], ["In", "8h", 0.1612, 0.6612, 0]], "relaxed_in": "r²SCAN", "starting_structure": "a calculated one from the Materials Project"}, "values": {"unscreened_plasma_energy_of_free_electrons_eV": 2.4, "least_unscreened_plasma_energy_over_polarisations_eV": 1.85, "polarisation_of_plasmon_and_onset": "along c", "lowest_plasmon_eV": 12.91, "interband_onset_eV": null, "reflectance_percent": {"450 nm": 43, "550 nm": 51, "633 nm": 49, "650 nm": 50}, "permittivity_at_633_nm": {"ε1": -0.44, "ε2": 15}, "interband_ε2": {"0.5 eV": 39, "0.75 eV": 39, "1 eV": 40, "1.25 eV": 33, "1.5 eV": 22, "2 eV": 15, "3 eV": 11, "5 eV": 6.7}, "plasmonic_quality_−ε1/ε2_at_633_nm": 0.03, "colour_CIELAB": {"L*": 76, "a*": -2, "b*": 6, "C*": 7}, "sunlight_absorbed_by_an_opaque_piece_percent": 45, "daylight_through_a_10_nm_film_percent": 32, "width_of_hyperbolic_range_eV": 0.0, "absorption_of_a_small_sphere_in_water_um2_per_um3": {"400 to 700 nm": 22, "700 to 1350 nm": 5.9}, "mean_interband_ε2_from_800_to_2500_nm": 35}, "ground_state": {"method": "r²SCAN", "program": "our DFT code", "energy_above_hull_meV_per_atom": 0, "magnetic_order_without_4f_moments": "none"}, "notes_on_the_results": {"notes": ["The free electrons' plasma energy is 2.40 eV (1.8 across c and 3.2 along c). The plasmon is given for light polarised along c, where the crystal conducts best. That polarisation's ε₁ first rises through zero at 0.90 eV, but with an ε₂ of 30 that is too damped to count as a plasmon. The lowest zero that is sharp, or has little loss, is the plasmon at 12.91 eV.", "Up to 8 eV, the mean ε₂ of the transitions between bands has a local peak of 8.8 at 5.5 eV. For light polarised along c, the ε₂ of the transitions between bands is already over 1 at 0.3 eV, the lowest energy that is looked at, so no onset is given. A clear window, in which it stays under 1 just above the plasmon, is looked for only where the plasmon lies under 5 eV.", "At 633 nm, by axis, ε is 0.17 + 15i across c and −1.7 + 14i along c. Depending on the polarisation, it reflects 49% across c and 51% along c, a contrast of 2 points.", "The absorption of a small sphere of it in water has no strong, clear peak between 0.5 and 5 eV, but rises to 50 μm² per μm³ by 5 eV. The sphere's plasmon needs ε₁ near −3.5 and a small ε₂.", "From 3.58 eV to 4.90 eV, ε₁ is negative for one polarisation and positive for another, and that is the widest of several such stretches. But to count as hyperbolic it has to be larger in size than ε₂ in both, and no such range is 0.05 eV wide. Within that stretch it comes nearest at 4.52 eV, where ε is 1.3 + 6.2i across c and −1.3 + 6.2i along c."]}, "run_times": {"this_property": ["Our DFT code, r²SCAN single point with independent-particle optics (16 atoms, 160 k-points, 170 empty bands): 61 min on 4 vCPUs (AMD EPYC)."]}}